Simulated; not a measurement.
{"formula": "Na3NiF6", "space_group": "P2_1/c", "property": "orbital make-up of the electronic states", "method": {"name": "r²SCAN+U (U = 2.4 eV on Ni), with Löwdin's projections of the states", "program": "our DFT code", "known_error": "In our tests on eleven compounds of Cr to Ni, VASP's U, which acts on other orbitals than our DFT code's, gave the d states 1 to 9 points more of the valence edge, in one made the lowest empty state another band's, and moved the d states' centre up by up to 0.4 eV and the anion's p down by up to 0.6 in the five where those were compared, while another choice of orbitals often changes a share by 10 to 60% of itself."}, "notes": ["Our DFT code projects the states on free atoms' orbitals, made orthogonal by Löwdin's method, and our own script averages over energy, so counts and shares are approximate.", "A shell's centre is the mean energy of the middle 80% of its filled states, over all its element's atoms, and its marks are the means around their 10% and 90% points. Its count includes its share of the bonds, so a formally empty shell has one too.", "What a shell has below the lowest energy that is counted, as in the 2s bands of N, O and F, is left out, so its count can be short.", "Energies are from the valence-band top, and states are counted down to −12 eV. A shell may have gaps between its marks, so its centre is a mean and needn't be a level. Weight in a distant band can pull a mark far out, and the centre too.", "The U lowers the filled states of the shell that it acts on and raises the empty ones, so these figures depend on its size.", "The shares of the highest filled and the lowest empty state are means over any states that are degenerate with them. Those within 0.3 eV can differ, since a flatter band nearby can outweigh that state.", "The rest of the states lies in shells that aren't named, such as most elements' outer s, or in no orbital, as between the atoms. Most metals' empty p shells aren't projected on, so their neighbours' counts and shares take in part of that weight.", "The remaining notes are on the crystal's structure and ground state.", "In our tests on five chlorides and bromides, the gap in r²SCAN with a U was up to 1.5 eV too narrow. We have tested no fluoride, whose gap may be several eV too narrow.", "r²SCAN+U can choose the wrong magnetic order, or give one to a crystal that really has none."], "caution": "The crystal's structure or ground state is in some doubt; see the notes after the results.", "structure": {"cell": {"a": 5.372, "b": 5.737, "c": 9.27, "beta": 123.87}, "sites": [["Na", "2a", 0, 0, 0], ["Na", "4e", 0.2176, 0.0657, 0.7434], ["Ni", "2d", 0.5, 0, 0.5], ["F", "4e", 0.1805, 0.1723, 0.4567], ["F", "4e", 0.2421, 0.7173, 0.4205], ["F", "4e", 0.3983, 0.0557, 0.2803]], "relaxed_in": "r²SCAN+U (U = 2.4 eV on Ni)", "starting_structure": "a calculated one from the Materials Project"}, "values": {"filled_shells": {"Ni 3d": {"electrons_per_atom": 7.9, "centre_eV": -3.22, "lower_mark_eV": -5.2, "upper_mark_eV": -1.0}, "F 2p": {"electrons_per_atom": 5.7, "centre_eV": -2.53, "lower_mark_eV": -4.6, "upper_mark_eV": -1.2}}, "shares_within_0.3_eV_of_the_valence_band_top_percent": {"F 2p": 65, "Ni 3d": 33, "the rest": 2}, "shares_within_0.3_eV_of_the_conduction_band_bottom_percent": {"Ni 3d": 55, "F 2p": 43, "the rest": 2}, "shares_of_the_highest_filled_state_percent": {"F 2p": 66, "Ni 3d": 32, "the rest": 1}, "shares_of_the_lowest_empty_state_percent": {"Ni 3d": 55, "F 2p": 42, "the rest": 3}, "other_spins_edge_below_the_valence_band_top_eV": 0.88, "other_spins_edge_above_the_conduction_band_bottom_eV": 1.49, "top_and_bottom_have_opposite_spins": false}, "ground_state": {"method": "r²SCAN+U", "program": "our DFT code", "energy_above_hull_meV_per_atom": 0, "magnetic_order": "ferromagnetic", "kind_of_order_is_decided_in_this_method": false}, "notes_on_the_results": {"notes": ["The remaining notes are on the crystal's structure and ground state.", "The magnetic order is undecided, since the lowest states are too close to rank with confidence.", "The gap depends on the order: in r²SCAN+U and on the same k-points, another state, with opposed spins and no net moment, has a gap that is 0.08 eV wider.", "The electrons with a U may settle in several states, and this is the lowest that a search found in this cell.", "The search for the ground state also went on from the structure and moments of another calculation of this crystal, which had ended lower than its usual starts, and whose times aren't counted here. That calculation began from the measured structure."]}, "run_times": {"this_property": ["Our DFT code, r²SCAN+U single point with density of states (20 atoms, 100 k-points, 880-point k-mesh for the density of states, spin-polarised): 96 s on 16 vCPUs (Intel Xeon)."]}}